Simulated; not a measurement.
{"formula": "BaZnBi2", "space_group": "I4/mmm", "property": "Seebeck coefficient against doping and temperature", "of": {"carriers": "holes"}, "method": {"name": "Boltzmann equation at a constant relaxation time, on r²SCAN's bands with spin–orbit coupling and without rVV10", "program": "The DFT code and BoltzTraP2 26.3.1", "known_error": "In our tests on six undoped semimetals at 300 K, it had the wrong sign in four, and missed the measured coefficients by 9 to 177 μV/K. In later tests with the DFT code on ScAs and WSi₂, whose bands overlap by over 1 eV, it had the right signs, and missed their small coefficients by up to 7 μV/K. Our only test on a doped crystal whose bands overlap by over 0.1 eV in r²SCAN was Cu₃SbSe₄, which is really a semiconductor, and there it missed measured coefficients by up to 340 μV/K."}, "notes": ["BoltzTraP2 interpolated the bands from 600 k-points that symmetry leaves distinct, and misses further points near the edges by about 8 meV.", "Each mass is that of one parabolic band with as many holes and the same conductivity or Seebeck coefficient. Those are of the holes alone, and count the undoped crystal's own among them.", "While one sign of carrier conducts, the coefficient depends on how the relaxation time changes with energy, and not on its length. The second set of values has scattering in proportion to the density of states, which in doped crystals missed measurements by more, nearly always falling short, and sometimes had the wrong sign. Among undoped semimetals it had the measured sign in CoSi, NbP, NbAs, TaAs and ScAs, but on r²SCAN's bands not in Fe₂VAl.", "Doping only moves the Fermi level in the static crystal's bands, which is crude at 10²¹ per cm³. Phonon drag and polarons are left out, and whether the crystal can be so doped or so heated isn't calculated."], "caution": "Some of these results are doubtful; see the notes after them.", "values": {"net_doping_per_cm3": [1e+18, 1e+19, 1e+20, 1e+21], "seebeck_coefficient_microvolt_per_K": {"300 K": [32, 33, 40, 25], "600 K": [1, 2, 14, 42], "900 K": [-19, -18, -10, 34]}, "seebeck_coefficient_with_scattering_by_density_of_states_microvolt_per_K": {"300 K": [57, 57, 59, -12], "600 K": [6, 6, 13, 6], "900 K": [-30, -30, -24, 6]}, "seebeck_coefficient_by_axis_microvolt_per_K": {"a": {"300 K": [35, 36, 43, 24], "600 K": [2, 3, 15, 42], "900 K": [-19, -19, -10, 34]}, "c": {"300 K": [-61, -62, -60, 33], "600 K": [-32, -32, -27, 24], "900 K": [-9, -9, -8, 9]}}, "conductivity_over_relaxation_time_1e18_per_ohm_m_s": {"300 K": [64, 65, 71, 140], "600 K": [90, 90, 91, 140], "900 K": [120, 120, 120, 140]}, "conductivity_over_relaxation_time_by_axis_1e18_per_ohm_m_s": {"a": {"300 K": [93, 94, 100, 210], "600 K": [130, 130, 130, 200], "900 K": [170, 170, 170, 200]}, "c": {"300 K": [7.0, 6.9, 6.0, 9.4], "600 K": [7.8, 7.8, 7.5, 8.3], "900 K": [8.2, 8.2, 8.1, 8.2]}}, "undoped_seebeck_coefficient_microvolt_per_K": {"300 K": 31, "600 K": 1, "900 K": -19}, "undoped_seebeck_coefficient_with_scattering_by_density_of_states_microvolt_per_K": {"300 K": 56, "600 K": 5, "900 K": -30}, "undoped_seebeck_coefficient_by_axis_microvolt_per_K": {"a": {"300 K": 35, "600 K": 2, "900 K": -20}, "c": {"300 K": -61, "600 K": -32, "900 K": -9}}, "undoped_conductivity_over_relaxation_time_1e18_per_ohm_m_s": {"300 K": 64, "600 K": 90, "900 K": 120}, "undoped_conductivity_over_relaxation_time_by_axis_1e18_per_ohm_m_s": {"a": {"300 K": 93, "600 K": 130, "900 K": 170}, "c": {"300 K": 7.0, "600 K": 7.8, "900 K": 8.2}}, "undoped_carriers_of_each_sign_per_cm3": {"300 K": 1.8e+20, "600 K": 2.8e+20, "900 K": 4.1e+20}, "fermi_level_below_the_valence_band_top_eV": {"300 K": [0.08, 0.08, 0.09, 0.23], "600 K": [0.08, 0.08, 0.09, 0.22], "900 K": [0.08, 0.08, 0.09, 0.21]}, "conductivity_mass_in_electron_masses": {"300 K": [0.1, 0.1, 0.11, 0.2], "600 K": [0.14, 0.14, 0.14, 0.22], "900 K": [0.18, 0.18, 0.19, 0.25]}, "seebeck_mass_in_electron_masses": {"300 K": [1.1, 1.1, 1.1, 0.84], "600 K": [1.1, 1.1, 1.0, 0.91], "900 K": [1.0, 1.0, 1.0, 0.88]}, "highest_power_factor_over_relaxation_time_1e10_W_per_m_K2_s": {"300 K": 16, "600 K": 24, "900 K": 15}, "doping_at_that_power_factor_per_cm3": {"300 K": 3e+20, "600 K": 9e+20, "900 K": 1e+21}, "seebeck_coefficient_at_that_power_factor_microvolt_per_K": {"300 K": 43, "600 K": 44, "900 K": 34}, "overlap_of_these_bands_eV": 0.14}, "structure": {"cell": {"a": 4.608, "c": 23.812}, "sites": [["Ba", "4e", 0, 0, 0.1196], ["Zn", "4d", 0, 0.5, 0.25], ["Bi", "4c", 0, 0.5, 0], ["Bi", "4e", 0, 0, 0.3197]], "relaxed_in": "r²SCAN+rVV10", "starting_structure": "a calculated one from the Materials Project"}, "ground_state": {"method": "r²SCAN+rVV10", "program": "dft", "energy_above_hull_meV_per_atom": 1, "magnetic_order": "none"}, "notes_on_the_results": {"notes": ["The undoped crystal's own electrons and holes change the coefficient by 10 μV/K or more up to 10²⁰ per cm³ at 300 K, up to 10²¹ at 600 K and up to 10²¹ at 900 K, and the second set's often at heavier doping and lower temperature too. Those values, of which some even have their sign reversed, hang on the overlap, and on giving electrons and holes the same relaxation time. r²SCAN can close a real gap. HSE06 gives these bands no gap.", "The bands have an overlap of 0.14 eV, against an overlap of 0.23 eV without spin–orbit coupling. A narrow gap or an overlap can change much with the method, and these results with it.", "Within 0.3 eV of their top, the valence bands have maxima at a point near k = (0.25, 0.14, 0.13) (16 valleys), at a point near k = (0.25, 0.14, 0.37) (16 valleys, 0.01 eV lower), at a point near k = (0.19, 0.19, 0.21) (4 valleys, 0.02 eV lower), at Γ (one valley, 0.04 eV lower) and further off at other points. Here k is in the reciprocal axes of the conventional cell. Valleys with a barrier of under 15 meV between them count as one.", "If the real crystal has a gap, even HSE06 may leave it too narrow or closed, since the structure was relaxed without one, which can move the bonds that set it.", "The undoped values hang on the overlap, and the coefficient above all on the assumption that electrons and holes have the same relaxation time.", "The values without an axis are for grains of all orientations side by side. It can conduct under 5% as well along c as it does at best, so the coefficient there is of little use, and a few carriers of the other sign can set it.", "The highest power factor is sought among the dopings of 10¹⁷ to 10²¹ per cm³ that give the coefficient the carriers' own sign, and leave the Fermi level within 0.5 eV of the overlap. At 900 K it is still rising at one of those limits. At 300, 600 and 900 K its coefficient is under 100 μV/K in size, so the carriers' own conduction of heat would leave a poor thermoelectric."]}, "run_times": {"this_property": ["r²SCAN single point, 2 runs (8 atoms): 8 s (49 k-points) and 21 s (512 k-points) on 4 vCPUs (AMD EPYC).", "r²SCAN single point with band energies, 2 runs (8 atoms, 243 k-points): 12 s (bands at 293 k-points) and 13 s (bands at 87 k-points) on 16 vCPUs (AMD EPYC).", "r²SCAN single point with band energies, 2 runs (8 atoms, 243 k-points): 15 s (bands at 10 k-points) and 22 s (bands at 62 k-points) on 4 vCPUs (AMD EPYC).", "r²SCAN+SOC single point with band energies, 4 runs (8 atoms, 243 k-points): from 18 s (bands at 22 k-points) to 61 s (bands at 257 k-points) on 16 vCPUs (AMD EPYC), summing to 2.8 min.", "BoltzTraP2, band interpolation and Boltzmann transport (8 atoms, 8 bands, 600 irreducible k-points): 13 s on 4 vCPUs (AMD EPYC).", "BoltzTraP2, band interpolation and search for valleys (8 atoms, 8 bands, 600 irreducible k-points): 11 s on 4 vCPUs (AMD EPYC).", "Together these used 57 vCPU-minutes."]}}